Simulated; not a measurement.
{"film": "amorphous In₂O₃ (in cells of 150 atoms)", "defect": "an oxygen vacancy", "series": "Oxygen vacancies in amorphous In₂O₃ (in cells of 150 atoms), from site to site", "method": "Plane-wave PAW DFT in our DFT code, at the one k-point (¼, ¼, ¼) and at the film's own fixed lattice. r²SCAN found the structures, with the middle of a smooth cutoff at 330 eV in the searches and then at 540 eV. HSE06, DD-PBE0 and HISS are single points at those structures, at 510 eV. DD-PBE0 has 1/ε∞ = 0.238 of exact exchange, by the film's calculated ε∞, and HISS is a double range-separated hybrid. An even number of electrons was relaxed without spin, and then tested for a lower magnetic state in r²SCAN, but in the hybrids only at saddles with a narrow gap. \"HSE06, relaxed\" is no single point, but has each structure converged again in HSE06. At each charge DFT relaxed starting structures about the site, and for a full shell that stayed there a learned potential proposed more. The lowest form at the site was taken, which needn't be the lowest in the cell. Where hops were searched, it then settled, step by step, into any lower minimum that it reaches with its electrons kept, either over less than 0.2 eV or, if that minimum is no hop away, by a way no higher than its lowest hop. Values are for the settled form unless they say otherwise. A vacancy lies at that O site of the perfect film which is left over when all O are matched to those by the least movement, so it can move while trapped electrons stay on some of the same metals. An ionised one often settles at another site, and its main level then includes that move. Annealing, which wasn't done, would let an ionised one find lower sites and the glass close up further about it, and so raise its levels. Where no other start held two electrons, some moved metals or an O by 1 to 3 Å to make room for them, and how fast such a form arises is unknown. A formation energy has the Fermi level at the conduction edge, counts O from ½O₂ and H from ½H₂ at rest, and has Kumagai and Oba's correction for a charge's images. A level (q/q′) is the Fermi level at which those charges tie. Levels are counted from the same method's conduction edge in the perfect cell, with its atoms at rest, so a negative one is in the gap and a positive one in the band. That edge is at Γ, from a 2×2×2 mesh. Electrons that spread over more than a quarter of the atoms are the band's, and give no value. Atoms' shares and charges, lengths and harmonic wavenumbers are r²SCAN's. A free energy adds the ideal gas and three modes for each atom that comes or goes, and no other change in the film's vibrations or edges. To see whether the glass itself had relaxed, each full shell's form was undone, with any missing O put back in the best of up to 25 holes. A form one hop away wasn't, and may include such a gain. It's the end of one of the lowest few hops, and others may end lower. A metal counts as bonded to O and to H within 2.65 and 2.45 Å for In. A bond to O is broken or made if it passes that by 0.15 Å on both sides. Coordinates are in Å from the O, the vacant site, the H or the middle of two H.", "film's_making": "The film is modelled by 6 cubic and periodic cells of 150 atoms, with no surface and no hydrogen of their own. They're fully oxidised (In at +3), so no cation dopes them, and they have no carriers. A learned potential cooled each from a melt, at 30 K/ps from 1,900 to 700 K, at no pressure. 6 more of this film's cells were dropped for beginning to crystallise. r²SCAN relaxed the cells to zero pressure, though a cube keeps a shear stress, mostly of 1 to 2 GPa, and aged them: it put a vacancy (neutral, and +2) or a proton at each O, or a hydride beside each metal atom, relaxed, undid that and relaxed again, and kept forms that were over 0.04 eV lower with no O–O or metal–metal bond. A wider search can still find lower ones. A sputtered or ALD film isn't made so, and its structure may differ.", "known_errors": "A random sample of defects was repeated, across some tens of amorphous oxides of In or Sn with various other cations. At the same structures, 34 r²SCAN levels differed in VASP by 0.03 eV, and 70 formation energies by 0.05 (root mean squares; 2 and 4% of the gap). From each method's conduction edge, 136 levels lay on average 0.53 eV higher in r²SCAN than in the RPA with G₀W₀'s edge, and 0.38 higher in HSE06 (20 and 14% of G₀W₀'s gap). DD-PBE0's and HISS's differed from the RPA's by 2 and 4% of it (root mean squares), though their gaps are 19 and 23% wider. None of those was a one-electron level, or that of a hydroxyl's own search. The following tests are of the same methods in amorphous In–Ga–Zn oxides, and not in this film. At 34 sites r²SCAN's search was repeated with twice the effort and another seed. Of their 60 forms, 49 kept their energy within 0.05 eV. Seven came out lower, by up to 0.4 eV (about 30% of r²SCAN's gap), and four higher, by up to 0.75. Forms in five compositions were relaxed again in cells eight times as large, in r²SCAN at the lower cutoff and with no new search. Some bare vacancies then gave their electrons to the band, and fell by 0.4 to 1.5 eV (30% of r²SCAN's gap or more), so the small cell can hold forms that a film wouldn't. They were all three neutral ones whose filled level lay within 0.3 eV of the conduction edge, three of 13 from there to 0.7, and seven of nine at +1 within 0.6, but none of 13 deeper forms. With electrons kept at the defect, 39 levels moved by 0.05 eV (root mean square; 4% of that gap), and 81 formation energies by 0.06, but 20 others, in which more than five atoms move over 0.5 Å, by 0.18 (15%). Where the ionised vacancy barely stays at its site, how far it settles depends on the search. ", "lab_check": "Nothing that this method gives for defects in this film has been checked against measurements. Against six measured amorphous oxides with Sn or Mg, HSE06's gaps were on average 31% too narrow, and HISS's and DD-PBE0's 12 and 15% off (root mean squares). What follows is of the same method in oxides of In, Ga and Zn alone. We found no measured thermodynamic level or formation energy of this defect in an amorphous film, so those and their trends with composition are unchecked. In crystalline ZnO, each method makes the vacancy deep, with no stable +1 charge, as is observed. Its filled level's depth there was 32% (1.0 eV) less than its absorption peak's energy in HSE06, which misses our bar of 0.8 eV, and 9 to 11% less in DD-PBE0 and HISS. With no bar set, 53 neutral vacancies' filled levels in amorphous InGaZnO₄ were compared with the mean optical depths of states in two sorts of transistor, which were put down to vacancies only by comparison with DFT. On average HSE06's were 17 and 31% too shallow, DD-PBE0's 36 and 13% too deep, and HISS's within 15%. HSE06's gap of amorphous InGaZnO₄ is 21% under measured ones, and DD-PBE0's and HISS's are 8 to 9% over.", "cell": {"atoms": "In60 O90", "side_Å": 12.55, "film's_density_g/cm³": 7.01}, "site": "cell 6, site 60 (In4), an O that was chosen at random, apart from its cell's others", "that_O_in_the_perfect_film": {"its_metals_(and_how_many_O_each_has)": "In at 2.10 Å (5 O), In at 2.23 Å (6 O), In at 2.26 Å (5 O), In at 2.29 Å (6 O)", "Bader_charge_e": -1.28, "electron's_potential_energy_over_the_mean_at_O_eV": -0.13, "atoms_within_3.5_Å_xyz": "O 0.00 0.00 0.00; In -0.05 -0.71 -1.97; In -1.00 -0.49 1.93; In 2.09 -0.79 0.34; In -1.15 1.97 -0.25; O -0.87 1.71 1.89; O 1.16 -1.15 2.23; O 1.59 -1.93 -1.35; O -2.83 0.70 -0.12; O 0.62 1.11 -2.70; O -2.05 -0.55 -2.51; O -2.78 -1.57 1.19; O 0.36 3.44 -0.43"}, "cell's_gap_eV": {"r²SCAN": 0.96, "HSE06": 1.88, "DD-PBE0": 2.46, "HISS": 2.8, "HSE06, relaxed": 1.97}, "calculated_static_permittivity_in_the_correction": 16.6, "charges": [{"charge": "+2", "starting_structures": "22, of which 22 went to another place or bonding", "has_settled_at_another_O_site": {"its_metals_(and_how_many_O_each_has)": "In at 2.10 Å (5 O), In at 2.20 Å (6 O), In at 2.23 Å (6 O), In at 2.39 Å (6 O)", "Bader_charge_e": -1.26, "electron's_potential_energy_over_the_mean_at_O_eV": 0.31}, "from_the_chosen_site_Å": 3.41, "film's_change": {"furthest_move": "O by 2.92 Å", "move_over_0.5_Å": "6 O", "bonds_broken": "8 In–O", "bonds_made": "10 In–O"}, "atoms_within_3.5_Å_xyz": "O -0.53 1.19 -0.67; In -0.49 0.02 -2.38; O 1.55 -1.04 1.56; In -1.45 1.15 1.57; In 0.67 -2.38 0.12; In 1.97 1.22 0.96; O -0.02 -1.96 -1.86; O 0.41 1.40 2.30; O -1.45 -2.70 0.29; O -1.16 -0.85 2.85; O -3.03 -0.01 1.01; O 2.74 1.41 -1.08; O 2.59 -2.06 -0.63", "formation_energy_eV": {"r²SCAN": 0.94, "HSE06": 1.01, "DD-PBE0": 1.53, "HISS": 2.13, "HSE06, relaxed": 1.1}, "of_which_the_images'_correction_in_r²SCAN_eV": 0.29, "a_lower_form_one_hop_away": {"hop": "the vacancy moves", "barrier_in_r²SCAN_eV": 0.7, "formation_energy_eV": {"r²SCAN": 0.72, "HSE06": 0.71, "DD-PBE0": 1.23, "HISS": 1.7, "HSE06, relaxed": 0.78}}}, {"charge": "+1", "starting_structures": "4, of which 4 gave electrons to the conduction band", "no_form": "r²SCAN found none here, and the hybrids weren't tried."}, {"charge": "0", "starting_structures": "35, of which 10 gave electrons to the conduction band", "trapped_electrons": {"of_the_highest_filled_level": "In with 3 O has 24% (and gains 0.73 e), In with 5 O has 10% (and gains 0.25 e)", "closest_of_those_metals": "In–In at 2.75 Å, against 3.34 in the perfect film"}, "has_settled_at_another_O_site": {"its_metals_(and_how_many_O_each_has)": "In at 2.02 Å (6 O), In at 2.07 Å (5 O), In at 2.16 Å (6 O)", "Bader_charge_e": -1.31, "electron's_potential_energy_over_the_mean_at_O_eV": 0.56}, "from_the_chosen_site_Å": 2.99, "film's_change": {"furthest_move": "O by 2.11 Å", "move_over_0.5_Å": "3 O and 1 In", "bonds_broken": "4 In–O", "bonds_made": "6 In–O"}, "atoms_within_3.5_Å_xyz": "In 0.28 2.08 -0.03; O -0.10 -0.79 1.97; In 0.43 -0.68 -2.04; O -1.76 1.50 0.25; O 2.12 -1.19 -0.88; O 0.83 1.38 -2.06; O -0.38 -2.44 -1.07; In -0.88 -2.58 1.08; In -1.62 0.73 2.34; O -1.62 -0.36 -2.46; O -0.23 2.36 2.18; In -2.99 0.65 -1.18", "trapped_electrons'_Kohn–Sham_level_eV": {"r²SCAN": -0.06, "HSE06": -0.47, "DD-PBE0": -1.03, "HISS": -0.91, "HSE06, relaxed": -0.67}, "formation_energy_eV": {"r²SCAN": 2.71, "HSE06": 2.51, "DD-PBE0": 2.52, "HISS": 2.99, "HSE06, relaxed": 2.48}, "formation_energy_at_the_chosen_site,_before_it_settles_eV": {"r²SCAN": 2.99, "HSE06": 2.75, "DD-PBE0": 2.75, "HISS": 3.17, "HSE06, relaxed": 2.73}}], "level_(+2/0)_from_the_conduction_edge_eV": {"r²SCAN": 0.89, "HSE06": 0.75, "DD-PBE0": 0.49, "HISS": 0.43, "HSE06, relaxed": 0.69}, "that_level_with_the_lower_forms_one_hop_away_eV": {"r²SCAN": 1.0, "HSE06": 0.9, "DD-PBE0": 0.64, "HISS": 0.65, "HSE06, relaxed": 0.85}, "stable_charge_at_the_conduction_edge,_before_any_hop": {"r²SCAN": "+2", "HSE06": "+2", "DD-PBE0": "+2", "HISS": "+2", "HSE06, relaxed": "+2"}, "those_methods_agree_on_it": true, "notes": ["At charge 0, in r²SCAN, the highest filled level lies over the conduction edge or within 0.3 eV of it, so in a larger cell the band may take its electrons."], "note_on_the_runs": "A run of rough relaxations has up to four, with the time of all and the steps of the longest.", "run_times": ["rough r²SCAN relaxations of a search, in our DFT code, 42 runs (149 to 150 atoms): 79 to 3,648 s each on 4 vCPUs (AMD EPYC, Intel Xeon).", "relaxations with a learned potential, and not DFT (149 atoms): 6 s on one shared H100.", "r²SCAN relaxation and single point, in our DFT code, 4 runs (149 to 150 atoms): 169 to 616 s each on 8 vCPUs (AMD EPYC, Intel Xeon).", "single points in HSE06, DD-PBE0, HISS, with the search for lower states, in our DFT code, 3 runs (149 atoms): 573 to 761 s each on 16 vCPUs (AMD EPYC, Intel Xeon).", "HSE06 relaxation and single point, in our DFT code, 3 runs (149 atoms): 339 to 459 s each on 16 vCPUs (AMD EPYC).", "the molecule O₂ in each method, in our DFT code (2 atoms): 202 s on 8 vCPUs (AMD EPYC).", "r²SCAN force constants by finite differences, in our DFT code (150 atoms): 333 s on 8 vCPUs (Intel Xeon).", "single points in HSE06, DD-PBE0, HISS, with the search for lower states, in our DFT code (150 atoms): 49 s on one H100.", "HSE06 relaxation and single point, in our DFT code (150 atoms): 26 s on one H100.", "single points in r²SCAN, HSE06, DD-PBE0, HISS, with the search for lower states, in our DFT code (150 atoms): 2,131 s on 32 vCPUs (AMD EPYC).", "single points in HSE06, with the search for lower states, in our DFT code (150 atoms): 726 s on 32 vCPUs (AMD EPYC)."]}